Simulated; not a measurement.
{"material": "amorphous Zr₁O₁.₄₅N₀.₃₆ on Ge", "family": "amorphous insulators on silicon, germanium and other cubic channels", "design": {"channel": "Ge", "host": "Zr", "guest": null, "share": 0.3, "nitrogen": 0.2}, "what": "one periodic stack of amorphous Zr₁O₁.₄₅N₀.₃₆ and Ge(001), with two interfaces", "formula": "Zr45Ge88N20O76", "method": "A stack is periodic, with two abrupt interfaces on Ge(001), and has no native oxide, interlayer, hydrogen or fixed charge. The insulator has just enough extra anions to take the electrons of the faces' cut bonds. The insulator was melted and quenched between the faces by the learned potential PET-MAD, with every mass set to 25 u, under restraints that keep the channel whole, its back bonds free of anions, the anions apart and the film unpolarised. Then r²SCAN relaxed it for up to about eight steps at one k-point, with the channel's inner planes held, and lined up the two sides by the potentials at their atoms. The insulator's edges are medians over 6 cells of the glass alone, which PET-MAD quenched and r²SCAN relaxed. They are from PBE0 with 1/ε∞ of exact exchange, in one snapshot of PET-MAD's zero-point and 300 K vibrations. The channel's edges are HSE06's at r²SCAN's lattice, with the valence edge raised as spin–orbit coupling raises r²SCAN's. The code is our DFT code, but for the channel's lattice and spin–orbit shift and the glass's ε∞, which are VASP's.", "check_against_measurements": {"summary": "This method failed its check, against internal photoemission from one group on 12 channels and photoemission from seven groups on silicon. Between channels, a change in the insulator's conduction edge over the channel's valence edge was 0.68 eV off (root mean square), where 0.5 was allowed and predicting no change gives 0.70. A change of insulator was 0.69 eV off for electrons, against 0.64, and 0.87 for holes, against 0.92. Without silica, both were about twice as far off as predicting no change. Against internal photoemission, the conduction edges of insulators other than silica lay 0.5 eV too low on silicon, on average, and 0.5 eV too high on germanium. Barriers for holes were 0.7 eV too high on average, and Al₂O₃'s and HfO₂'s on silicon 0.9 to 2.3 eV too high. Nine of the alloy channels weren't compared, SiGe among them. The channel's gap, which the barrier for electrons subtracts, is unchecked, as are the density, the permittivity and the bonds.", "properties": {}}, "caveats": ["The potential feels no long-range field, and it sets where the ions near the interface end up, and so the interface's dipole. Melting eight pairs again in r²SCAN moved their mean barriers by up to 0.7 eV, and the standard errors leave that out.", "A stack has a gap if r²SCAN gives it over 0.3 eV at its one k-point. The others are averaged in, and the mean is unsound if they are the majority.", "By our own rule, a cell is partly crystallised if its cations' strongest Bragg peak is over half a perfect crystal's. Glassy ones have 0.15 to 0.4 of it, and some lie between.", "The hybrid's gaps of these glasses can miss those of real films by about 2 eV either way. Silica's is 9.9 eV against a measured 8.9 (Afanas'ev and Stesmans, 2000)."], "this_stack": {"electron_barrier_ev": 1.464, "hole_barrier_ev": 2.057, "r2scan_gap_at_one_k_point_ev": 0.596}, "mean_of_all_stacks": {"electron_barrier_ev": 1.757, "hole_barrier_ev": 1.764, "percent_with_a_gap": 70.0}, "partly_crystallised": false, "strongest_bragg_peak_of_the_cations": 0.265, "mean_atom_of_the_channel_faces": {"bonds_to_insulator_anions": 2.0, "bonds_to_insulator_cations": 0.125, "bonds_along_the_face": 0.0, "share_with_under_four_bonds": 0.125}, "largest_force_left_ev_angstrom": 0.161, "quench_ps": 14.1, "structure_from_learned_potential": {"lattice_angstrom": [[11.361, 0.0, 0.0], [0.0, 11.361, 0.0], [0.0, 0.0, 30.42]], "sites_fractional": [["Ge", 0.0155, 0.0166, 0.4629], ["Ge", 0.214, 0.2242, 0.4707], ["Ge", 0.0119, 0.5229, 0.4629], ["Ge", 0.2225, 0.7263, 0.4761], ["Ge", 0.5174, 0.0204, 0.4679], ["Ge", 0.7205, 0.2239, 0.464], ["Ge", 0.509, 0.542, 0.4719], ["Ge", 0.8161, 0.8022, 0.4776], ["Ge", 0.1256, 0.3752, 0.4219], ["Ge", 0.3691, 0.1289, 0.4241], ["Ge", 0.1385, 0.8791, 0.4222], ["Ge", 0.3687, 0.637, 0.4218], ["Ge", 0.6217, 0.3895, 0.4265], ["Ge", 0.8745, 0.1287, 0.4188], ["Ge", 0.6374, 0.8739, 0.4247], ["Ge", 0.8738, 0.6412, 0.4203], ["Ge", 0.0003, 0.2542, 0.3737], ["Ge", 0.2566, 0.0019, 0.3739], ["Ge", 0.0063, 0.7568, 0.3743], ["Ge", 0.2532, 0.5005, 0.3751], ["Ge", 0.4989, 0.2558, 0.3774], ["Ge", 0.7484, 0.9989, 0.3737], ["Ge", 0.5035, 0.7562, 0.3758], ["Ge", 0.7511, 0.5048, 0.3759], ["Ge", 0.125, 0.125, 0.3268], ["Ge", 0.375, 0.375, 0.3268], ["Ge", 0.125, 0.625, 0.3268], ["Ge", 0.375, 0.875, 0.3268], ["Ge", 0.625, 0.125, 0.3268], ["Ge", 0.875, 0.375, 0.3268], ["Ge", 0.625, 0.625, 0.3268], ["Ge", 0.875, 0.875, 0.3268], ["Ge", 0.0, 0.0, 0.2801], ["Ge", 0.25, 0.25, 0.2801], ["Ge", 0.0, 0.5, 0.2801], ["Ge", 0.25, 0.75, 0.2801], ["Ge", 0.5, 0.0, 0.2801], ["Ge", 0.75, 0.25, 0.2801], ["Ge", 0.5, 0.5, 0.2801], ["Ge", 0.75, 0.75, 0.2801], ["Ge", 0.125, 0.375, 0.2334], ["Ge", 0.375, 0.125, 0.2334], ["Ge", 0.125, 0.875, 0.2334], ["Ge", 0.375, 0.625, 0.2334], ["Ge", 0.625, 0.375, 0.2334], ["Ge", 0.875, 0.125, 0.2334], ["Ge", 0.625, 0.875, 0.2334], ["Ge", 0.875, 0.625, 0.2334], ["Ge", 0.0, 0.25, 0.1867], ["Ge", 0.25, 0.0, 0.1867], ["Ge", 0.0, 0.75, 0.1867], ["Ge", 0.25, 0.5, 0.1867], ["Ge", 0.5, 0.25, 0.1867], ["Ge", 0.75, 0.0, 0.1867], ["Ge", 0.5, 0.75, 0.1867], ["Ge", 0.75, 0.5, 0.1867], ["Ge", 0.125, 0.125, 0.1401], ["Ge", 0.375, 0.375, 0.1401], ["Ge", 0.125, 0.625, 0.1401], ["Ge", 0.375, 0.875, 0.1401], ["Ge", 0.625, 0.125, 0.1401], ["Ge", 0.875, 0.375, 0.1401], ["Ge", 0.625, 0.625, 0.1401], ["Ge", 0.875, 0.875, 0.1401], ["Ge", 0.0109, 0.9913, 0.0908], ["Ge", 0.2542, 0.2427, 0.0889], ["Ge", 0.0026, 0.4932, 0.0894], ["Ge", 0.2477, 0.7501, 0.0921], ["Ge", 0.5044, 0.0002, 0.0927], ["Ge", 0.7515, 0.2494, 0.0913], ["Ge", 0.5025, 0.4988, 0.0961], ["Ge", 0.7566, 0.7429, 0.0953], ["Ge", 0.1274, 0.3647, 0.0393], ["Ge", 0.3878, 0.1168, 0.0407], ["Ge", 0.1375, 0.8671, 0.0377], ["Ge", 0.377, 0.6186, 0.0508], ["Ge", 0.6227, 0.3826, 0.0474], ["Ge", 0.8778, 0.1146, 0.0475], ["Ge", 0.6367, 0.8705, 0.0514], ["Ge", 0.8739, 0.6243, 0.0447], ["Ge", 0.9912, 0.2268, 0.994], ["Ge", 0.3044, 0.9644, 0.9885], ["Ge", 0.9865, 0.7463, 0.9923], ["Ge", 0.2868, 0.4776, 0.9999], ["Ge", 0.493, 0.2746, 0.9983], ["Ge", 0.7811, 0.9628, 0.0029], ["Ge", 0.5038, 0.7497, 0.0098], ["Ge", 0.7205, 0.5278, 0.9973], ["Zr", 0.3721, 0.0937, 0.8818], ["O", 0.0327, 0.2361, 0.612], ["O", 0.9214, 0.5147, 0.7795], ["O", 0.7131, 0.0077, 0.9541], ["O", 0.223, 0.0883, 0.6381], ["Zr", 0.9561, 0.4746, 0.9282], ["N", 0.9411, 0.9001, 0.4933], ["O", 0.784, 0.2833, 0.6191], ["N", 0.7326, 0.294, 0.7102], ["O", 0.2533, 0.802, 0.6281], ["O", 0.3106, 0.9827, 0.8337], ["Zr", 0.6181, 0.6433, 0.8046], ["Zr", 0.8356, 0.692, 0.6392], ["O", 0.5315, 0.1826, 0.5957], ["O", 0.1607, 0.511, 0.5716], ["N", 0.9453, 0.5124, 0.6178], ["O", 0.7456, 0.9247, 0.7077], ["O", 0.8889, 0.3241, 0.9676], ["Zr", 0.8764, 0.2273, 0.7448], ["N", 0.1034, 0.631, 0.4939], ["Zr", 0.1, 0.0083, 0.9114], ["N", 0.9501, 0.7657, 0.6919], ["O", 0.3209, 0.2143, 0.7893], ["O", 0.3346, 0.7626, 0.8948], ["O", 0.759, 0.9332, 0.8286], ["O", 0.008, 0.0114, 0.59], ["O", 0.3968, 0.4861, 0.6163], ["Zr", 0.2022, 0.0815, 0.7857], ["O", 0.5956, 0.6485, 0.4997], ["O", 0.4145, 0.4841, 0.5143], ["Zr", 0.368, 0.191, 0.624], ["Zr", 0.129, 0.712, 0.6688], ["O", 0.4773, 0.2289, 0.8718], ["O", 0.5251, 0.8083, 0.7858], ["Zr", 0.6475, 0.735, 0.5548], ["N", 0.4716, 0.5672, 0.6987], ["O", 0.7897, 0.848, 0.6113], ["N", 0.3799, 0.3659, 0.9718], ["O", 0.6361, 0.4336, 0.6567], ["O", 0.6984, 0.4975, 0.7761], ["O", 0.0926, 0.1687, 0.7438], ["Zr", 0.4128, 0.8263, 0.8446], ["O", 0.9177, 0.1086, 0.6789], ["O", 0.308, 0.7403, 0.7995], ["O", 0.3153, 0.0439, 0.7314], ["Zr", 0.628, 0.2239, 0.6561], ["Zr", 0.5547, 0.5862, 0.6373], ["O", 0.5601, 0.079, 0.6926], ["Zr", 0.6264, 0.0427, 0.5597], ["N", 0.5689, 0.8853, 0.5885], ["O", 0.5156, 0.3201, 0.775], ["O", 0.2412, 0.2259, 0.8814], ["Zr", 0.9247, 0.7161, 0.865], ["O", 0.4716, 0.6814, 0.5831], ["Zr", 0.9029, 0.8859, 0.5614], ["O", 0.0302, 0.1286, 0.95], ["O", 0.2544, 0.9755, 0.5559], ["Zr", 0.3833, 0.8684, 0.575], ["N", 0.6215, 0.129, 0.4924], ["O", 0.3634, 0.4678, 0.8614], ["Zr", 0.6125, 0.2186, 0.8268], ["N", 0.9452, 0.7752, 0.8008], ["Zr", 0.9483, 0.9618, 0.8187], ["N", 0.5736, 0.0782, 0.7855], ["Zr", 0.0685, 0.2774, 0.8563], ["O", 0.3027, 0.7355, 0.5288], ["N", 0.2623, 0.4538, 0.744], ["Zr", 0.2948, 0.3828, 0.909], ["O", 0.4117, 0.9931, 0.6304], ["O", 0.714, 0.1413, 0.879], ["O", 0.0905, 0.9297, 0.7728], ["O", 0.8944, 0.8712, 0.9813], ["O", 0.2725, 0.2372, 0.5727], ["Zr", 0.5957, 0.4308, 0.7277], ["O", 0.9925, 0.7427, 0.5977], ["Zr", 0.6711, 0.9306, 0.769], ["Zr", 0.1349, 0.7511, 0.7815], ["O", 0.7561, 0.6094, 0.8497], ["O", 0.8038, 0.5716, 0.6927], ["N", 0.9847, 0.3493, 0.7011], ["Zr", 0.3342, 0.4423, 0.6829], ["O", 0.1011, 0.9717, 0.686], ["O", 0.1124, 0.7034, 0.8538], ["Zr", 0.737, 0.2941, 0.9188], ["O", 0.8708, 0.0445, 0.7641], ["N", 0.2377, 0.7721, 0.717], ["Zr", 0.6906, 0.965, 0.8916], ["N", 0.1034, 0.1261, 0.4962], ["Zr", 0.8712, 0.1325, 0.6106], ["O", 0.7038, 0.0659, 0.6294], ["Zr", 0.993, 0.5959, 0.5527], ["O", 0.0754, 0.6184, 0.7427], ["Zr", 0.6071, 0.9119, 0.6566], ["O", 0.9621, 0.8993, 0.8814], ["O", 0.1102, 0.3865, 0.913], ["O", 0.9493, 0.5321, 0.867], ["O", 0.5172, 0.9598, 0.8801], ["Zr", 0.8258, 0.4258, 0.8265], ["O", 0.4593, 0.8485, 0.6976], ["O", 0.7253, 0.7408, 0.7655], ["Zr", 0.6649, 0.6457, 0.9088], ["O", 0.8082, 0.0626, 0.5555], ["Zr", 0.2923, 0.9306, 0.6765], ["O", 0.4732, 0.5604, 0.7829], ["O", 0.7091, 0.6089, 0.5962], ["O", 0.1817, 0.5441, 0.6604], ["O", 0.1353, 0.8504, 0.9389], ["Zr", 0.8776, 0.6609, 0.7466], ["N", 0.2817, 0.0348, 0.9358], ["O", 0.9726, 0.3112, 0.7968], ["O", 0.2521, 0.5487, 0.9478], ["N", 0.7562, 0.4969, 0.9393], ["O", 0.7197, 0.8767, 0.5218], ["Zr", 0.3491, 0.4026, 0.7988], ["O", 0.2193, 0.3065, 0.6594], ["N", 0.0732, 0.0909, 0.8437], ["Zr", 0.3355, 0.5665, 0.5616], ["O", 0.544, 0.6958, 0.8645], ["O", 0.7646, 0.2687, 0.7969], ["N", 0.0012, 0.6504, 0.9431], ["Zr", 0.4584, 0.1571, 0.7404], ["Zr", 0.098, 0.168, 0.677], ["O", 0.4133, 0.8476, 0.9789], ["O", 0.167, 0.3882, 0.8181], ["O", 0.6058, 0.2528, 0.9587], ["Zr", 0.1519, 0.1058, 0.5651], ["Zr", 0.0961, 0.415, 0.6223], ["O", 0.8488, 0.7086, 0.5304], ["O", 0.7585, 0.7875, 0.9052], ["Zr", 0.4057, 0.7135, 0.738], ["O", 0.6745, 0.3767, 0.8652], ["O", 0.8986, 0.3207, 0.881], ["Zr", 0.1841, 0.6973, 0.914], ["O", 0.4741, 0.968, 0.5211], ["O", 0.9393, 0.4683, 0.5113], ["O", 0.6443, 0.7329, 0.6614], ["Zr", 0.9403, 0.9433, 0.7104], ["Zr", 0.8361, 0.4112, 0.6642], ["O", 0.6015, 0.6514, 0.9761], ["Zr", 0.0794, 0.4321, 0.757], ["N", 0.4545, 0.2873, 0.684]]}, "structure_after_r2scan": {"lattice_angstrom": [[11.361, 0.0, 0.0], [0.0, 11.361, 0.0], [0.0, 0.0, 30.42]], "sites_fractional": [["Ge", 0.0101, 0.0129, 0.4655], ["Ge", 0.2121, 0.2315, 0.4856], ["Ge", 0.0117, 0.5137, 0.4617], ["Ge", 0.2158, 0.7198, 0.4756], ["Ge", 0.5007, 0.0227, 0.468], ["Ge", 0.7097, 0.2152, 0.4613], ["Ge", 0.5025, 0.5365, 0.4721], ["Ge", 0.806, 0.7937, 0.4775], ["Ge", 0.1307, 0.3609, 0.421], ["Ge", 0.3529, 0.139, 0.4233], ["Ge", 0.1346, 0.8797, 0.4235], ["Ge", 0.3643, 0.6315, 0.422], ["Ge", 0.6172, 0.388, 0.4261], ["Ge", 0.8736, 0.1247, 0.4193], ["Ge", 0.6258, 0.8739, 0.4238], ["Ge", 0.8722, 0.636, 0.4188], ["Ge", 0.9973, 0.2524, 0.3734], ["Ge", 0.2551, 0.0003, 0.3739], ["Ge", 0.0053, 0.7561, 0.3748], ["Ge", 0.2482, 0.4969, 0.3751], ["Ge", 0.496, 0.2506, 0.3771], ["Ge", 0.7451, 0.9964, 0.3743], ["Ge", 0.4989, 0.7519, 0.3753], ["Ge", 0.7483, 0.5019, 0.3753], ["Ge", 0.125, 0.125, 0.3268], ["Ge", 0.375, 0.375, 0.3268], ["Ge", 0.125, 0.625, 0.3268], ["Ge", 0.375, 0.875, 0.3268], ["Ge", 0.625, 0.125, 0.3268], ["Ge", 0.875, 0.375, 0.3268], ["Ge", 0.625, 0.625, 0.3268], ["Ge", 0.875, 0.875, 0.3268], ["Ge", 0.0, 0.0, 0.2801], ["Ge", 0.25, 0.25, 0.2801], ["Ge", 0.0, 0.5, 0.2801], ["Ge", 0.25, 0.75, 0.2801], ["Ge", 0.5, 0.0, 0.2801], ["Ge", 0.75, 0.25, 0.2801], ["Ge", 0.5, 0.5, 0.2801], ["Ge", 0.75, 0.75, 0.2801], ["Ge", 0.125, 0.375, 0.2334], ["Ge", 0.375, 0.125, 0.2334], ["Ge", 0.125, 0.875, 0.2334], ["Ge", 0.375, 0.625, 0.2334], ["Ge", 0.625, 0.375, 0.2334], ["Ge", 0.875, 0.125, 0.2334], ["Ge", 0.625, 0.875, 0.2334], ["Ge", 0.875, 0.625, 0.2334], ["Ge", 0.0, 0.25, 0.1867], ["Ge", 0.25, 0.0, 0.1867], ["Ge", 0.0, 0.75, 0.1867], ["Ge", 0.25, 0.5, 0.1867], ["Ge", 0.5, 0.25, 0.1867], ["Ge", 0.75, 0.0, 0.1867], ["Ge", 0.5, 0.75, 0.1867], ["Ge", 0.75, 0.5, 0.1867], ["Ge", 0.125, 0.125, 0.1401], ["Ge", 0.375, 0.375, 0.1401], ["Ge", 0.125, 0.625, 0.1401], ["Ge", 0.375, 0.875, 0.1401], ["Ge", 0.625, 0.125, 0.1401], ["Ge", 0.875, 0.375, 0.1401], ["Ge", 0.625, 0.625, 0.1401], ["Ge", 0.875, 0.875, 0.1401], ["Ge", 0.0098, 0.9919, 0.0916], ["Ge", 0.2527, 0.2427, 0.0893], ["Ge", 0.998, 0.4972, 0.0889], ["Ge", 0.247, 0.7499, 0.0933], ["Ge", 0.5039, 0.0014, 0.0927], ["Ge", 0.75, 0.2507, 0.0922], ["Ge", 0.5017, 0.4993, 0.0964], ["Ge", 0.7577, 0.7419, 0.095], ["Ge", 0.1221, 0.3645, 0.0401], ["Ge", 0.3836, 0.1161, 0.0405], ["Ge", 0.1337, 0.865, 0.0394], ["Ge", 0.3739, 0.6184, 0.0512], ["Ge", 0.6206, 0.3821, 0.0475], ["Ge", 0.874, 0.1147, 0.0484], ["Ge", 0.6362, 0.8703, 0.0514], ["Ge", 0.8772, 0.6336, 0.0408], ["Ge", 0.9833, 0.2286, 0.9948], ["Ge", 0.2957, 0.96, 0.9908], ["Ge", 0.9935, 0.7622, 0.9845], ["Ge", 0.2805, 0.4758, 0.0016], ["Ge", 0.4872, 0.2756, 0.9999], ["Ge", 0.779, 0.9653, 0.0023], ["Ge", 0.5001, 0.7502, 0.011], ["Ge", 0.7169, 0.5283, 0.9978], ["Zr", 0.3611, 0.086, 0.8849], ["O", 0.0197, 0.2241, 0.6125], ["O", 0.9167, 0.5076, 0.7818], ["O", 0.7067, 0.0088, 0.9542], ["O", 0.2049, 0.0713, 0.6416], ["Zr", 0.9447, 0.4697, 0.9293], ["N", 0.9315, 0.8916, 0.4924], ["O", 0.7674, 0.2757, 0.6179], ["N", 0.7188, 0.283, 0.71], ["O", 0.2346, 0.7891, 0.6313], ["O", 0.3092, 0.9817, 0.8347], ["Zr", 0.6086, 0.6373, 0.8053], ["Zr", 0.8236, 0.6785, 0.637], ["O", 0.5134, 0.1685, 0.5966], ["O", 0.1494, 0.4975, 0.5705], ["N", 0.9345, 0.4976, 0.6165], ["O", 0.7195, 0.9202, 0.7074], ["O", 0.8776, 0.3245, 0.9696], ["Zr", 0.8611, 0.2167, 0.7457], ["N", 0.0973, 0.6232, 0.4929], ["Zr", 0.081, 0.0009, 0.9148], ["N", 0.9292, 0.7554, 0.6899], ["O", 0.3151, 0.2075, 0.7902], ["O", 0.3147, 0.7697, 0.8959], ["O", 0.7528, 0.9286, 0.8297], ["O", 0.9906, 0.997, 0.5928], ["O", 0.3821, 0.4795, 0.6169], ["Zr", 0.1951, 0.0747, 0.788], ["O", 0.5884, 0.642, 0.5], ["O", 0.4077, 0.4769, 0.5139], ["Zr", 0.3544, 0.1733, 0.6286], ["Zr", 0.112, 0.6944, 0.6728], ["O", 0.4649, 0.2212, 0.8728], ["O", 0.5162, 0.8006, 0.7874], ["Zr", 0.636, 0.7295, 0.5565], ["N", 0.4592, 0.5563, 0.6995], ["O", 0.7697, 0.8269, 0.6053], ["N", 0.3735, 0.3658, 0.973], ["O", 0.6232, 0.4237, 0.6575], ["O", 0.6941, 0.4964, 0.7747], ["O", 0.0836, 0.1641, 0.7468], ["Zr", 0.4029, 0.8212, 0.8454], ["O", 0.9009, 0.102, 0.6777], ["O", 0.3003, 0.7295, 0.8014], ["O", 0.3025, 0.0382, 0.7322], ["Zr", 0.6142, 0.2165, 0.6561], ["Zr", 0.5403, 0.576, 0.6373], ["O", 0.5381, 0.0734, 0.6906], ["Zr", 0.6123, 0.035, 0.559], ["N", 0.5517, 0.8802, 0.5877], ["O", 0.5058, 0.3138, 0.7758], ["O", 0.2329, 0.2206, 0.8834], ["Zr", 0.9126, 0.7045, 0.8657], ["O", 0.4594, 0.6723, 0.5828], ["Zr", 0.8906, 0.8759, 0.56], ["O", 0.0177, 0.1333, 0.9493], ["O", 0.2385, 0.9619, 0.5578], ["Zr", 0.3657, 0.8572, 0.5766], ["N", 0.6128, 0.1241, 0.4913], ["O", 0.3463, 0.4622, 0.8625], ["Zr", 0.6004, 0.2113, 0.8282], ["N", 0.9363, 0.7642, 0.8004], ["Zr", 0.9447, 0.949, 0.8189], ["N", 0.5638, 0.0712, 0.7856], ["Zr", 0.0558, 0.2687, 0.8586], ["O", 0.2928, 0.7259, 0.529], ["N", 0.2511, 0.4491, 0.7455], ["Zr", 0.2835, 0.3762, 0.911], ["O", 0.3948, 0.9752, 0.6331], ["O", 0.7023, 0.1369, 0.8792], ["O", 0.1038, 0.9152, 0.7841], ["O", 0.9003, 0.8893, 0.9778], ["O", 0.2561, 0.2231, 0.5788], ["Zr", 0.5838, 0.4249, 0.7289], ["O", 0.9751, 0.7291, 0.5957], ["Zr", 0.6601, 0.9223, 0.7711], ["Zr", 0.1243, 0.7368, 0.7838], ["O", 0.7447, 0.6036, 0.8504], ["O", 0.7909, 0.5608, 0.6914], ["N", 0.9682, 0.3364, 0.7026], ["Zr", 0.3203, 0.433, 0.6838], ["O", 0.0808, 0.963, 0.6936], ["O", 0.1024, 0.687, 0.8536], ["Zr", 0.7253, 0.2909, 0.9198], ["O", 0.8661, 0.0274, 0.7626], ["N", 0.2238, 0.7595, 0.7196], ["Zr", 0.6814, 0.9605, 0.8924], ["N", 0.0933, 0.1185, 0.5006], ["Zr", 0.8563, 0.1261, 0.6095], ["O", 0.6909, 0.055, 0.6289], ["Zr", 0.9828, 0.5832, 0.5517], ["O", 0.0585, 0.6097, 0.739], ["Zr", 0.5807, 0.9053, 0.6571], ["O", 0.9569, 0.8857, 0.8814], ["O", 0.0992, 0.3817, 0.9139], ["O", 0.9365, 0.5214, 0.8675], ["O", 0.508, 0.9534, 0.8822], ["Zr", 0.815, 0.4172, 0.8269], ["O", 0.442, 0.8384, 0.7], ["O", 0.7167, 0.735, 0.7657], ["Zr", 0.6522, 0.6408, 0.9098], ["O", 0.7957, 0.0538, 0.5545], ["Zr", 0.2721, 0.9166, 0.6798], ["O", 0.4664, 0.5499, 0.7836], ["O", 0.695, 0.5955, 0.5962], ["O", 0.1672, 0.5296, 0.6604], ["O", 0.114, 0.8336, 0.945], ["Zr", 0.8637, 0.6476, 0.7461], ["N", 0.2606, 0.0222, 0.9372], ["O", 0.957, 0.3011, 0.7984], ["O", 0.2403, 0.5449, 0.9492], ["N", 0.7443, 0.4919, 0.9394], ["O", 0.7067, 0.8668, 0.5199], ["Zr", 0.3376, 0.3943, 0.8002], ["O", 0.2049, 0.2933, 0.6625], ["N", 0.062, 0.0831, 0.8479], ["Zr", 0.3245, 0.5564, 0.5608], ["O", 0.5293, 0.6872, 0.8653], ["O", 0.7491, 0.2638, 0.7966], ["N", 0.9844, 0.6479, 0.9394], ["Zr", 0.4465, 0.1504, 0.7414], ["Zr", 0.0831, 0.1569, 0.6806], ["O", 0.4096, 0.8483, 0.9802], ["O", 0.1548, 0.3743, 0.818], ["O", 0.5941, 0.2474, 0.9588], ["Zr", 0.1361, 0.0931, 0.5691], ["Zr", 0.0864, 0.4011, 0.6214], ["O", 0.84, 0.6984, 0.5275], ["O", 0.7463, 0.7829, 0.9056], ["Zr", 0.3931, 0.7018, 0.7396], ["O", 0.6624, 0.3708, 0.8655], ["O", 0.8859, 0.3131, 0.8825], ["Zr", 0.174, 0.6857, 0.9134], ["O", 0.4596, 0.966, 0.5203], ["O", 0.9314, 0.4598, 0.5084], ["O", 0.6241, 0.7262, 0.6596], ["Zr", 0.9086, 0.9339, 0.705], ["Zr", 0.8226, 0.4001, 0.6639], ["O", 0.5956, 0.6513, 0.9767], ["Zr", 0.0661, 0.4193, 0.7578], ["N", 0.441, 0.2803, 0.6846]]}, "definitions": "The barrier for holes is the channel's valence edge less the insulator's, and that for electrons is the insulator's conduction edge less the channel's. By our own rule, the glass's valence edge passes over one filled level for every 20 anions, which in oxides usually puts it 0.2 to 0.7 eV under the highest, and with nitrogen can put it further. Its conduction edge passes over up to as many empty levels that are spread over fewer than ten atoms.", "run_times": ["r²SCAN and HSE06 on the channel's crystal in our DFT code (8 atoms): 44 s on 16 vCPUs (Intel Xeon).", "melt, quench and vibrations of the glass with PET-MAD, 6 runs (101 atoms): 2,112 to 2,162 s each on 4 vCPUs (AMD EPYC).", "r²SCAN relaxation of the glass in our DFT code, 6 runs (101 atoms): 88 to 740 s each on 16 vCPUs (AMD EPYC).", "levels of the glass in our DFT code, once with HSE06 and twice with dielectric-dependent PBE0, 6 runs (101 atoms): 194 to 850 s each on 16 vCPUs (AMD EPYC, Intel Xeon).", "melt and quench of the insulator on the channel with PET-MAD, 10 runs (229 atoms): 577 to 1,479 s each on 16 vCPUs (AMD EPYC, Intel Xeon).", "r²SCAN relaxation of the stack in our DFT code, 10 runs (229 atoms): 229 to 652 s each on 16 vCPUs (AMD EPYC, Intel Xeon)."]}